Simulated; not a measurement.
{"material": "amorphous B₅₅Si₄₅ oxide", "nominal_atomic_percent": {"B": 20.18, "O": 63.3, "Si": 16.51}, "how_its_cells_were_made": "The learned potential PET-MAD-S 1.6 cooled 6 melts of about 99 atoms (starting temperature 3800 to 4500 K) at 100 to 120 K/ps, with its pressure corrected to DFT's, to 45% of their starting temperature, and then to 300 K in a few ps. VASP, in r²SCAN+rVV10 without spin, then relaxed each glass's atoms and volume at 0 K. Springs kept the hot anions from pairing. So fast a quench leaves more disorder than a real glass has, and the composition may really crystallise or unmix.", "cell": "Number 6 of 6. One cell's values scatter about the glass's.", "atoms_in_the_cell": {"B": 20, "O": 62, "Si": 16}, "structure": {"method": "A learned potential's quench, last relaxed in r²SCAN+rVV10 by our DFT code.", "cubic_cell_side_angstrom": 11.008, "positions_angstrom": {"B": [[8.13, 1.97, 1.24], [7.65, 0.36, 8.34], [5.76, 2.83, 5.54], [3.08, 8.02, 7.92], [7.52, 10.62, 3.88], [10.32, 2.4, 6.13], [5.97, 1.57, 0.44], [5.45, 5.89, 0.12], [1.39, 1.95, 3.31], [4.08, 8.4, 2.81], [0.75, 8.23, 7.34], [1.78, 0.55, 5.33], [8.86, 8.25, 3.96], [4.69, 4.12, 7.36], [0.89, 1.02, 7.51], [2.53, 0.92, 9.49], [4.23, 6.03, 8.91], [10.72, 8.59, 2.42], [7.97, 1.82, 5.14], [9.79, 8.58, 0.31]], "O": [[7.98, 7.98, 6.81], [6.95, 10.14, 2.76], [6.54, 5.08, 4.1], [4.74, 5.47, 10.02], [4.8, 0.54, 2.96], [3.04, 0.16, 4.89], [8.13, 5.31, 2.09], [1.14, 3.01, 0.51], [4.26, 8.7, 4.14], [2.85, 2.26, 3.34], [4.95, 2.96, 7.95], [4.94, 5.63, 1.36], [8.74, 4.89, 10.69], [3.76, 0.83, 8.87], [9.43, 8.81, 2.82], [9.14, 7.39, 0.32], [6.35, 0.81, 8.33], [1.77, 8.2, 8.25], [9.1, 5.03, 4.43], [9.76, 7.88, 4.96], [1.06, 8.32, 6.01], [1.12, 0.99, 2.2], [5.48, 2.25, 10.38], [10.47, 8.11, 7.81], [6.8, 2.29, 1.29], [2.31, 5.01, 1.76], [0.97, 1.34, 4.6], [1.5, 0.18, 6.63], [6.65, 6.5, 10.94], [9.09, 2.9, 1.44], [7.79, 7.34, 3.78], [10.81, 0.79, 10.84], [0.72, 3.22, 3.11], [8.55, 0.7, 9.3], [4.69, 9.15, 1.85], [10.94, 8.73, 1.08], [3.32, 7.35, 2.43], [0.71, 8.19, 3.3], [8.12, 9.68, 4.76], [5.16, 4.15, 5.98], [9.26, 1.88, 5.41], [5.71, 0.23, 0.59], [1.41, 1.17, 8.76], [9.32, 9.59, 10.54], [5.21, 6.8, 5.65], [8.01, 10.58, 7.27], [0.51, 6.0, 4.94], [10.79, 3.66, 5.93], [3.59, 8.51, 6.77], [5.91, 9.37, 6.07], [7.46, 0.92, 4.23], [9.65, 5.81, 6.86], [3.85, 7.32, 8.83], [7.08, 2.72, 5.73], [4.88, 1.99, 5.05], [10.77, 1.7, 7.21], [8.39, 6.76, 8.92], [2.42, 0.83, 10.84], [10.7, 4.99, 1.5], [3.97, 5.24, 3.81], [4.09, 5.24, 7.77], [8.47, 0.69, 0.9]], "Si": [[7.93, 5.75, 3.61], [8.2, 6.41, 10.46], [5.18, 5.44, 4.82], [3.85, 1.24, 4.01], [1.0, 4.04, 1.76], [9.2, 4.5, 1.19], [3.6, 5.77, 2.29], [9.16, 7.17, 7.57], [0.32, 7.61, 4.76], [5.55, 10.51, 2.02], [9.35, 0.2, 10.64], [1.09, 1.38, 0.65], [10.28, 5.12, 5.53], [7.5, 9.41, 6.3], [4.72, 8.36, 5.64], [5.12, 1.66, 8.92]]}}, "density": {"method": "The volume that VASP's r²SCAN+rVV10 gave after the learned potential's quench.", "known_error": "It was 4% from the measured density (root mean square) in 45 oxide glasses and dense films.", "g_per_cm3": 2.06}, "thermal_conductivity": {"method": "Calculated by the harmonic theory of Allen and Feldman, in r²SCAN+rVV10 without spin, by our plane-wave PAW DFT code. That relaxed the cell's atoms again at its volume, to 0.003 eV/Å, and found its force constants by perturbation theory, at 500 eV and Γ. They were interpolated to 4×4×4 wavevectors, with the long-ranged forces of the Born charges. A mode's diffusivity sums its couplings to the others by the heat flux, and we gave that sum's delta function a Gaussian's standard deviation of 1.9 meV, which is four spacings of the lower half of the modes. The modes have Bose–Einstein statistics, and the structure is frozen at every temperature. Anharmonicity, the long free paths of sound waves, any electrons' heat and a film's interfaces are left out.", "known_error": "It usually reads low, and it failed its check on films. For about 55 bulk oxide glasses at room temperature, it gave a median 0.8 of the measured value, and 0.65 to 1.1 for eight in ten. About a quarter of those were measured as diffusivities, which we multiplied by our own heat capacities. For 19 oxide and nitride films the median was 0.8 too, but that range was 0.5 to 1.6, and it predicted the changes between one laboratory's films no better than assuming none. In–Zn and In–Ga–Zn oxides read 0.45 to 0.75, and no oxide of Hf or Zr could be checked. Other temperatures are nearly unchecked, and the cold values can be much lower still, as Si₃N₄'s was at 100 K.", "cautions": ["Some of these results are doubtful; see the notes after them."], "at_300_k_w_per_m_k": 0.746, "along_x_y_and_z_at_300_k_w_per_m_k": [0.805, 0.649, 0.784], "by_temperature_w_per_m_k": {"100 K": 0.367, "150 K": 0.503, "200 K": 0.605, "250 K": 0.683, "300 K": 0.746, "400 K": 0.839, "500 K": 0.903, "600 K": 0.949}, "notes_on_the_results": {"cautions": ["In this cell, some interpolated modes away from Γ are imaginary, and are left out."]}}, "dielectric_response": {"method": "Perturbation theory in r²SCAN+rVV10 by our DFT code, on a shifted 2×2×2 mesh, with the ions' part from the harmonic modes at Γ. One soft mode can dominate that part in a cell.", "known_error": "These weren't themselves checked against measurements. In 356 oxide cells both constants were a median 2% above those of a method in VASP, whose static constant erred by about 25% against measured oxides. That one was 1.6 to 1.8 times too high for five of nine films with much La or Zr, and only 0.4 to 0.6 of the four highest measured constants, those of Nb₂O₅, SrTa₂O₆, LaLuO₃ and a bismuth borate.", "electronic_dielectric_constant": 2.16, "static_dielectric_constant": 4.05, "mean_born_charges_e": {"B": 2.29, "O": -1.58, "Si": 3.26}}, "run_times": ["r²SCAN+rVV10 relaxation, perturbation theory with a field and Allen–Feldman sums in our DFT code (98 atoms): 333 s on 16 vCPUs (AMD EPYC)."]}